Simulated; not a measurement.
{"formula": "Nb12Ga3Ge", "space_group": "Pmmm", "property": "plasma frequency and Fermi velocity", "method": {"name": "r²SCAN", "program": "The DFT code and BoltzTraP2 26.3.1", "known_error": "In our tests on 28 metals, its plasma frequencies missed the measured ones by 13% in the median and were mostly too high, most of all in the magnets Fe and FeSn, at 1.7 and 2.6 times the measured."}, "notes": ["BoltzTraP2 interpolated the bands from 16575 irreducible k-points. The sums over the Fermi surface are at 300 K, without spin–orbit coupling. The plasma frequency is Drude's, unscreened. All electrons are taken to have one mean free path λ, which isn't calculated. Correlations that make electrons heavier are left out."], "structure": {"cell": {"a": 5.158, "b": 5.158, "c": 10.313}, "sites": [["Nb", "2i", 0.2505, 0, 0], ["Nb", "2j", 0.2523, 0, 0.5], ["Nb", "2r", 0, 0.5, 0.1237], ["Nb", "2r", 0, 0.5, 0.3753], ["Nb", "4v", 0.5, 0.2509, 0.2511], ["Ga", "1f", 0.5, 0.5, 0], ["Ga", "2q", 0, 0, 0.2505], ["Ge", "1h", 0.5, 0.5, 0.5]], "relaxed_in": "r²SCAN", "starting_structure": "a calculated one from the Materials Project"}, "values": {"plasma_frequency_eV": 3.61, "rms_fermi_velocity_1e5_m_per_s": 2.31, "resistivity_times_mean_free_path_1e-16_ohm_m2": 9.55, "lowest_plasma_frequency_eV": 3.51, "highest_plasma_frequency_eV": 3.67, "resistivity_times_mean_free_path_along_best_axis_1e-16_ohm_m2": 9.24, "resistivity_times_mean_free_path_along_worst_axis_1e-16_ohm_m2": 9.91}, "ground_state": {"method": "r²SCAN", "program": "dft", "energy_above_hull_meV_per_atom": 50, "magnetic_order": "none"}, "notes_on_the_results": {"notes": ["The plasma frequency is 3.67 eV along a, 3.66 along c and 3.51 along b, with a root mean square of 3.61. On their own k-mesh, these sums have 1.61 states per eV and atom at the Fermi level.", "The resistivity times λ is 9.24 × 10⁻¹⁶ Ω m² along a, 9.51 along c and 9.91 along b, with a harmonic mean of 9.55."]}, "run_times": {"this_property": ["r²SCAN single point with band energies, 35 runs (16 atoms, 180 k-points): from 21 s (bands at 64 k-points) to 2.1 min (bands at 1,036 k-points) on 16 vCPUs (Intel Xeon), summing to 46 min.", "BoltzTraP2, band interpolation and Boltzmann transport, 5 runs (16 atoms): from 3 s (15 bands, 343 irreducible k-points) to 28 s (15 bands, 2,347 irreducible k-points) on 4 vCPUs (AMD EPYC), summing to 46 s.", "BoltzTraP2, band interpolation and Boltzmann transport, 2 runs (16 atoms, 15 bands): 2.1 min (6,156 irreducible k-points) and 24 min (16,575 irreducible k-points) on 32 vCPUs (AMD EPYC).", "Together these used 26 vCPU-hours."]}}